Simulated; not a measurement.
{"formula": "C2H2F5N3S", "space_group": "P2_1/c", "property": "orbital make-up of the electronic states", "method": {"name": "r²SCAN+rVV10, with Löwdin's projections of the states", "program": "our DFT code", "known_error": "In our tests on 61 crystals, our DFT code and VASP agreed within 0.05 eV on a centre and 1 point on a share nine times in ten, but another choice of orbitals often changes a share by 10 to 60% of itself, and typically moves a centre by 0.1 eV, or by 0.3 for an early metal's d and 0.7 for a metal's p."}, "notes": ["Our DFT code projects the states on free atoms' orbitals, made orthogonal by Löwdin's method, and our own script averages over energy, so counts and shares are approximate.", "A shell's centre is the mean energy of the middle 80% of its filled states, over all its element's atoms, and its marks are the means around their 10% and 90% points. Its count includes its share of the bonds, so a formally empty shell has one too.", "Energies are from the valence-band top, and states are counted down to −12 eV. A shell may have gaps between its marks, so its centre is a mean and needn't be a level. Weight in a distant band can pull a mark far out, and the centre too.", "The shares of the highest filled and the lowest empty state are means over any states that are degenerate with them. Those within 0.3 eV can differ, since a flatter band nearby can outweigh that state.", "The remaining notes are on the crystal's structure and ground state.", "In a crystal of molecules, the gap in r²SCAN+rVV10 was typically 35 to 45% narrower than by G₀W₀ in our tests."], "caution": "Some of these results are doubtful; see the notes after them.", "values": {"filled_shells": {"C 2p": {"electrons_per_atom": 2.8, "centre_eV": -4.45, "lower_mark_eV": -9.8, "upper_mark_eV": -0.2}, "H 1s": {"electrons_per_atom": 0.6, "centre_eV": -6.93, "lower_mark_eV": -10.3, "upper_mark_eV": -4.3}, "N 2p": {"electrons_per_atom": 3.3, "centre_eV": -3.88, "lower_mark_eV": -9.6, "upper_mark_eV": -0.4}, "S 3p": {"electrons_per_atom": 1.4, "centre_eV": -9.31, "lower_mark_eV": -10.5, "upper_mark_eV": -6.6}, "F 2p": {"electrons_per_atom": 5.3, "centre_eV": -4.89, "lower_mark_eV": -8.4, "upper_mark_eV": -3.1}}, "shares_within_0.3_eV_of_the_valence_band_top_percent": {"C 2p": 58, "N 2p": 36, "F 2p": 4, "the rest": 2}, "shares_within_0.3_eV_of_the_conduction_band_bottom_percent": {"F 2p": 37, "C 2p": 6, "S 3p": 4, "N 2p": 2, "H 1s": 1, "the rest": 49}, "shares_of_the_highest_filled_state_percent": {"C 2p": 59, "N 2p": 35, "F 2p": 5, "the rest": 1}, "shares_of_the_lowest_empty_state_percent": {"F 2p": 35, "C 2p": 6, "S 3p": 4, "H 1s": 4, "N 2p": 1, "the rest": 49}}, "structure": {"cell": {"a": 10.273, "b": 6.05, "c": 9.976, "beta": 113.81}, "sites": [["C", "4e", 0.2076, 0.1263, 0.0401], ["C", "4e", 0.2114, 0.0537, 0.1721], ["H", "4e", 0.0742, 0.1171, 0.4114], ["H", "4e", 0.264, 0.0799, 0.9742], ["N", "4e", 0.0553, 0.1876, 0.6036], ["N", "4e", 0.1088, 0.2146, 0.5028], ["N", "4e", 0.1178, 0.1696, 0.2079], ["S", "4e", 0.3176, 0.6574, 0.788], ["F", "4e", 0.1839, 0.743, 0.3114], ["F", "4e", 0.2867, 0.6784, 0.1533], ["F", "4e", 0.3539, 0.5056, 0.9294], ["F", "4e", 0.4125, 0.6524, 0.3943], ["F", "4e", 0.457, 0.5725, 0.771]], "relaxed_in": "r²SCAN+rVV10", "starting_structure": "a measured one from the Crystallography Open Database"}, "ground_state": {"method": "r²SCAN+rVV10", "program": "our DFT code", "energy_above_hull_meV_per_atom": 364, "magnetic_order": "none"}, "notes_on_the_results": {"notes": ["What a shell has below the lowest energy that is counted, as in the 2s bands of N, O and F, is left out, so its count can be short. That limit may run through a band here, so the marks and centres of H 1s and S 3p may depend on it.", "The rest of the states lies in shells that aren't named, such as most elements' outer s, or in no orbital, as between the atoms. At the conduction-band bottom it is so large that the named shells are a poor description."]}, "run_times": {"this_property": ["Our DFT code, r²SCAN+rVV10 single point with density of states (52 atoms, 36 k-points, 324-point k-mesh for the density of states): 96 s on 16 vCPUs (Intel Xeon)."]}}